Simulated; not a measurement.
{"formula": "NaBS4O14", "space_group": "P2_1/c", "property": "spin–orbit splittings at the band edges", "method": {"name": "r²SCAN with spin–orbit coupling", "program": "dft", "known_error": "In our tests on 11 semiconductors with no atom heavier than tellurium, r²SCAN's split-off energies were typically 5% under the measured ones (in Carrier and Wei, arXiv:cond-mat/0403409), while its gaps are usually too narrow, and its spin splittings have had only one test against measurement (Sakano et al., arXiv:1205.3005)."}, "notes": ["The bands, and so the gap, were made self-consistent with spin–orbit coupling, with no atom moved.", "The crystal has an inversion, which with time reversal keeps every level twofold, so no band's spins are split.", "Coordinates of k are in the reciprocal axes of the conventional cell.", "The remaining notes are on the crystal's structure and ground state.", "The gap in r²SCAN is typically 20 to 30% too narrow, by our tests."], "values": {"r²SCAN_gap_without_the_coupling_eV": 6.6, "r²SCAN_gap_with_the_coupling_eV": 6.6, "valence_top_at": "near k = (0.5, 0.21, 0)", "conduction_bottom_at": "Γ", "valence_spin_splitting_meV": 0, "valence_spin_splitting_coefficient_α_eV_Å": 0, "conduction_spin_splitting_meV": 0, "conduction_spin_splitting_coefficient_α_eV_Å": 0}, "structure": {"cell": {"a": 10.998, "b": 8.654, "c": 12.754, "beta": 109.86}, "sites": [["Na", "4e", 0.1989, 0.2327, 0.0737], ["B", "4e", 0.2598, 0.727, 0.3319], ["S", "4e", 0.0813, 0.611, 0.6749], ["S", "4e", 0.1181, 0.5962, 0.9075], ["S", "4e", 0.3032, 0.0769, 0.8509], ["S", "4e", 0.4521, 0.6262, 0.2696], ["O", "4e", 0.0445, 0.1445, 0.8995], ["O", "4e", 0.0379, 0.7219, 0.9144], ["O", "4e", 0.0613, 0.5241, 0.7818], ["O", "4e", 0.1344, 0.0333, 0.4784], ["O", "4e", 0.1477, 0.7378, 0.2261], ["O", "4e", 0.1655, 0.514, 0.641], ["O", "4e", 0.2254, 0.1257, 0.7424], ["O", "4e", 0.2514, 0.6523, 0.9091], ["O", "4e", 0.2538, 0.5762, 0.3821], ["O", "4e", 0.3325, 0.179, 0.943], ["O", "4e", 0.3814, 0.5905, 0.1569], ["O", "4e", 0.3839, 0.7507, 0.3159], ["O", "4e", 0.4143, 0.1614, 0.1956], ["O", "4e", 0.4443, 0.023, 0.8475]], "relaxed_in": "r²SCAN", "starting_structure": "a calculated one from the Materials Project"}, "ground_state": {"method": "r²SCAN", "program": "dft", "energy_above_hull_meV_per_atom": 0, "magnetic_order": "none"}, "notes_on_the_results": {"notes": ["Without the coupling, neither edge is a threefold level that lies clear of the other bands, so no split-off energy is given."]}, "run_times": {"this_property": ["r²SCAN+SOC single point with band energies (80 atoms, 12 k-points, with a search for the band edges over many further k-points): 3.6 min on 16 vCPUs (Intel Xeon)."]}}